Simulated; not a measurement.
{"fragment": "cyclo[CH(Si)CHCHCHCH]", "formula": "SiC5H5", "face": "HfSi(210)", "about": "Part of a network of reactions for the thermal atomic layer deposition of HfSi on itself. The slab was cut from the crystal at rev-vdW-DF2's lattice (a = 6.878, b = 3.778, c = 5.234 Å), and is 6.0 Å thick, with its lowest 42% of atoms held and Si outermost. In rev-vdW-DF2 it had the lowest surface energy of 39 endings of 9 low-index faces that aren't polar, each in its smallest cell, at chemical potentials midway between those of the film's equilibria with its two neighbouring solids. In rev-vdW-DF2's tests of this slab with Cl, CO and an adatom, a finer k-mesh than the energies' moved an energy of adsorption by up to 0.004 eV (0.2%), a wider cell (where the site was the same) by 0.009 eV (0.5%), and more held layers by 0.07 eV (4.1%), where the percentages are of those energies' mean size.", "method": "Plane-wave PAW DFT. rev-vdW-DF2 made the structures and vibrations, from starts that learned potentials proposed, and r²SCAN+rVV10, optB88-vdW and RPBE are single points on those structures. optB88-vdW is close kin to rev-vdW-DF2, so their agreement shows little, and RPBE has no dispersion, so it binds large fragments too weakly. A star marks what is adsorbed. Each fragment is alone in its cell on a clean face, where a film that grows is crowded and rough. Energies are electronic, with no zero-point energy unless they say so. The slab is Hf24Si24, with its lowest 20 atoms held, in a cell of 1.07 nm² by 22.5 Å, with a dipole correction. Its k-mesh is 2×2 shifted for structures and 3×3 for energies, which are extrapolated from a Gaussian smearing of 0.2 eV. Each energy had a search for lower electronic states. rev-vdW-DF2's also tested for a magnet, and the other methods have spin only where it found one. Free molecules and solids were relaxed in rev-vdW-DF2 too, in cells and meshes of their own, and each method has one cutoff for them and the slab. Atoms count as bonded within 1.22 times the sum of their covalent radii plus 0.1 Å, and hollows of different stacking aren't told apart. Wavenumbers are with the slab held still, so by the reduced mass the stretch of a bond to one of its atoms is too low, by up to about half where that atom is much the lighter.", "search": "The learned potential PET-MAD relaxed 112 starts, which were made by docking it at random sites. It then tried 96 changes to the lowest. Another learned potential relaxed 144 more starts. DFT relaxed 5 of the proposed structures.", "known_errors": ["Against 9 binding energies of H, O and small molecules on Ru, Rh and Ir, derived from measurements, the mean absolute error was 0.33 eV (29% of the mean size) in rev-vdW-DF2, 0.49 (43%) in r²SCAN+rVV10, 0.33 (29%) in optB88-vdW and 0.29 (25%) in RPBE. In rev-vdW-DF2, all of them were too strong. RPBE's error is mostly that of NH₃ and two alkanes, which it binds too weakly or not at all. In rev-vdW-DF2, 7 differences between them of over 0.2 eV (0.61 on average) were 25% off, and 100% had the right sign. So rev-vdW-DF2 missed our pass mark (0.2 eV and 25%, with differences under 50% off and 85% right in sign). Trends between faces are barely tested. No measured case had a halogen, a precursor or a large ligand, or was on Mo or a compound.", "A random 75 early fragments were searched again, about three times as hard and from another seed. In rev-vdW-DF2 that found a state over 0.1 eV lower (3% of a mean formation energy) in 6 of them, by at most 0.8 eV. The larger ones among them had had about 50 to 65 starts on PET-MAD, where later ones have 112."], "first_starts_that_became_something_else_on_PET-MAD": {"[CH]1[CH][CH]2[CH]3[CH]1[Si]23*": 16, "[CH]1[CH][CH]2[Si][CH]2[CH]1*": 11, "(Cp)* + Si*": 7, "cyclo[C(Si)CHCHCHCH]* + H*": 3, "others": 3}, "formation_energy_eV": {"reaction": "SiH4(g) + 5 CH4(g) → cyclo[CH(Si)CHCHCHCH]* + 9.5 H2(g)", "rev-vdW-DF2": 5.21, "r²SCAN+rVV10": 6.05, "optB88-vdW": 5.31, "RPBE": 6.9, "range": "1.69 eV, 29% of their mean size (0.84 eV without RPBE)", "signs": "agree"}, "in_rev-vdW-DF2": {"bonded": "Si to 3 Hf and 1 Si; C to 1 Hf", "bonds_to_the_slab_Å": {"Si1–Si(s)": [2.44], "Si1–Hf(s)": [2.63, 2.7, 3.25], "C6–Hf(s)": [2.64]}, "own_bonds_Å": {"Si1–C2": 2.01, "C2–C4": 1.47, "C4–C6": 1.4, "C6–C8": 1.44, "C2–C10": 1.47, "C8–C10": 1.37}, "bader_charge_e": -0.55, "bader_charges_e": {"Si1": 0.1, "C2": -0.5, "C4": -0.13, "C6": -0.19, "C8": -0.03, "C10": -0.06}, "work_function_eV": {"clean": 4.4, "with_it": 4.02}, "d_band_centre_of_the_bonded_atoms_when_clean_eV": 1.4, "largest_move_of_a_slab_atom_Å": 0.3, "wavenumbers_cm-1": "67 83 99 135 162 196 208 236 398 565 623 706 731 788 803 821 864 887 953 977 1022 1047 1089 1223 1272 1362 1384 1480 3055 3061 3121 3132 3140", "poses_and_their_eV_above_it_on_the_structures_mesh": [["Si to 3 Hf and 1 Si; C to 1 Hf", 0.0], ["Si to 2 Hf and 1 Si; C to 1 Hf (×2)", 0.08], ["Si to 3 Hf and 1 Si; C to 1 Hf", 0.15], ["Si to 3 Hf and 1 Si; C to 1 Hf", 0.19], ["Si to 2 Hf and 1 Si; C to 1 Hf", 0.24]], "structure_Å": "Si1 0.00 0.00 1.12; C2 -0.91 0.43 2.86; H3 -1.08 -0.52 3.39; C4 -2.06 1.17 2.31; H5 -3.01 0.71 2.05; C6 -1.77 2.54 2.39; H7 -2.49 3.34 2.18; C8 -0.50 2.70 3.05; H9 -0.01 3.65 3.23; C10 0.00 1.46 3.38; H11 0.96 1.25 3.84; Si(s) -1.24 -0.09 -0.98; Hf(s) 1.26 1.19 -0.87; Hf(s) -1.66 2.44 -0.24; Hf(s) 0.64 -2.13 -0.39"}, "run_times": ["a search for a fragment's poses with the learned potential PET-MAD (59 atoms): 355 s on 16 vCPUs (Intel Xeon).", "relaxations with a learned potential, and not DFT (59 atoms): 20 s on one shared H100.", "rev-vdW-DF2 relaxation of a slab, 6 runs (48 to 59 atoms): 69 to 1,828 s each on 16 vCPUs (AMD EPYC, Intel Xeon).", "rev-vdW-DF2 single point on a slab, with a search for lower electronic states, 4 runs (48 to 59 atoms): 25 to 342 s each on 16 vCPUs (AMD EPYC, Intel Xeon).", "r²SCAN+rVV10 single point on a slab, with a search for lower electronic states, 2 runs (48 to 59 atoms): 90 to 155 s each on 16 vCPUs (AMD EPYC, Intel Xeon).", "optB88-vdW single point on a slab, with a search for lower electronic states, 2 runs (48 to 59 atoms): 42 to 50 s each on 16 vCPUs (AMD EPYC).", "RPBE single point on a slab, with a search for lower electronic states, 2 runs (48 to 59 atoms): 24 to 41 s each on 16 vCPUs (AMD EPYC).", "rev-vdW-DF2 force constants of an adsorbate by finite differences in the DFT code, 2 runs (59 atoms): 595 to 660 s each on 16 vCPUs (AMD EPYC, Intel Xeon)."]}